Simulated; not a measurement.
{"formula": "WMnFe4", "space_group": "F-43m", "property": "electric field gradients and quadrupole couplings", "method": {"name": "r²SCAN", "program": "dft", "known_error": "In our tests on 74 crystals, none a known magnet or with a U, 83 quadrupole couplings lay typically 10% from the measured ones, but small ones can be far off, and in four salts with nearly degenerate d orbitals Fe's Mössbauer splittings were mostly 1.6 to 3 times too large."}, "notes": ["The gradients are for atoms at rest. Vzz is the tensor's principal value of largest size.", "Spin–orbit coupling is left out, which can move the gradients at and beside W. In our tests it moved some heavy elements' by next to nothing, and Bi's in Bi₂Se₃ by over half.", "The gradients are those of the magnetic state, whose order, uneven filling of the orbitals or slight distortion can give a site a gradient or an asymmetry that the structure's symmetry forbids. Where it makes a site's atoms differ, the largest is given.", "The remaining notes are on the crystal's structure and ground state.", "r²SCAN puts the magnetic metals Cr, Fe and Co too low in energy beside many of their compounds, so one that has been made can seem unstable, most of all where that element is among its competing phases.", "The magnetic orders were compared without spin–orbit coupling, which is strong on W, and can change which is lowest.", "r²SCAN can give a metal moments that are too large, or that the real one lacks, and can choose the wrong order."], "values": {"sites": {"W": {"Vzz_1e21_V_per_m2": 0.0}, "Mn": {"Vzz_1e21_V_per_m2": 0.0}, "Fe": {"Vzz_1e21_V_per_m2": -6.58, "asymmetry": 0.0, "Vzz_axis": "along ⟨111⟩"}}}, "structure": {"cell": {"a": 6.716}, "sites": [["W", "4a", 0, 0, 0], ["Mn", "4c", 0.25, 0.25, 0.25], ["Fe", "16e", 0.6248, 0.6248, 0.6248]], "relaxed_in": "r²SCAN", "starting_structure": "a calculated one from the Alexandria database"}, "ground_state": {"method": "r²SCAN", "program": "dft", "energy_above_hull_meV_per_atom": 81, "magnetic_order": "ferrimagnetic"}, "notes_on_the_results": {"notes": ["Among the atoms of Fe, Vzz lies along 4 different directions.", "By Löwdin's projections, Fe's d orbitals hold 6.79 electrons, and dxy + dx²−y² − (dxz + dyz)/2 − dz² is −0.15, with z along the axis of Vzz. These counts move charge from anions to cations, so they compare only between sites with like neighbours, and to about 0.03 electron. A positive imbalance makes Vzz more positive, but uneven p orbitals, which aren't counted, often outweigh it."]}, "run_times": {"this_property": ["r²SCAN single point with electric field gradients, 2 runs (6 atoms, spin-polarised): 65 s (14×14×14 k-mesh) and 1.9 min (17×17×17 k-mesh) on 4 vCPUs (AMD EPYC).", "r²SCAN single point (6 atoms, 11×11×11 k-mesh, spin-polarised): 54 s on 4 vCPUs (Intel Xeon).", "Together these used 16 vCPU-minutes."]}}